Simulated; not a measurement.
{"formula": "Ba2NiN2", "space_group": "I4/mmm", "property": "lattice thermal conductivity", "of": {"temperature_K": 600}, "method": {"name": "the phonons' Boltzmann equation with three-phonon, four-phonon and isotope scattering but none by spins, and wave-like tunnelling between branches, on forces from r²SCAN", "program": "The DFT code, phono3py 4.13 and FourPhonon 1.3, with our own scripts for the force constants", "known_error": "In our tests near 300 K, some in PBEsol, crystals that were too anharmonic for this method or had imaginary modes came out at 0.3 to 4 times the measured value."}, "notes": ["The crystal is taken as perfectly ordered, and any mixing of its elements on one kind of site, as in a solid solution, would usually lower the conductivity, and greatly if their masses differ widely.", "Wavevectors q are in the reciprocal axes of the conventional cell.", "The remaining notes are on the crystal's structure and ground state.", "r²SCAN can choose the wrong magnetic order, or give one to a crystal that really has none."], "caution": "Some of these results are doubtful; see the notes after them.", "values": {"conductivity_W_per_m_K": null}, "structure": {"cell": {"a": 4.088, "c": 12.814}, "sites": [["Ba", "4e", 0, 0, 0.3541], ["Ni", "2a", 0, 0, 0], ["N", "4e", 0, 0, 0.1356]], "relaxed_in": "r²SCAN", "starting_structure": "a calculated one from the Alexandria database"}, "ground_state": {"method": "r²SCAN", "program": "dft", "energy_above_hull_meV_per_atom": 0, "magnetic_order": "antiferromagnetic", "kind_of_order_is_decided_in_this_method": false}, "notes_on_the_results": {"notes": ["The conductivity isn't settled, since in displacements as large as thermal motion's at 600 K the cubic forces are 30.4% of the harmonic ones, and we trust force constants of the lattice at rest only up to 30%. The fitted force constants give no imaginary phonon.", "Its phonons' widths are on average 9.4% of their frequencies, where we trust this perturbation theory only up to 8%. The solution itself came to 1.83 W/(m K), as a mean over directions. That and the figures below may be far off, and count as no values. In our tests, crystals that were too anharmonic mostly came out at 0.4 to 0.9 times their measured conductivities, but CuI at 4 times. The force constants were fitted to the forces in 62 randomly displaced supercells, with Born charges found by perturbation theory with PBEsol+U, on the crystal as relaxed in that, with a U of 6.2 eV on Ni.", "By direction, the solution came to 1.79 W/(m K) in the plane of a and b, and 1.92 along c.", "The forces are those of the antiferromagnetic state that was calculated, at 0 K. Its spins then have less symmetry than the crystal, so the fit averages the force constants over their domains, and misses the harmonic forces by 1.1%. Heat that the spins carry is left out, and so is their scattering of phonons. That scattering would lower the lattice's part, above all where the spins are disordered. In our test at 300 K, MnF₂, MnO and MnTe, and NiO and Fe₂O₃ with a U, came out at 0.7 to 1.4 times their measured conductivities, but Cr₂O₃ at 3.4 times.", "The heat capacity is 1.86 MJ/(m³ K). In displacements as large as classical thermal motion's, the cubic forces are 30% of the harmonic ones. The strongest bonds set that figure, which says little of a loosely held atom. Over all the modes, most of which carry little heat, the phonons' widths are on average 9.4% of their frequencies. Four-phonon collisions make 15% of the scattering of those that carry the heat.", "Half of the heat is carried by phonons below 48 cm⁻¹, and nine tenths below 116, in a spectrum that reaches 803 and whose widest gap runs from 322 to 704. Half is carried by free paths of over 10 nm, in modes that hold 1.7% of the heat capacity. Half is carried by phonons that are faster than 1.9 km/s, and half by those that live longer than 4.8 ps. These medians follow whichever modes still carry the heat, so more scattering can raise them.", "By frequency, in steps of 20 cm⁻¹ from zero, the shares of the heat are 17, 25, 19, 13, 11, 6, 1, 1, 1 and 0%, with 5% above 200. By branch, counted from the lowest at each wavevector, the first 6 carry 32, 22, 18, 8, 5 and 6%, and the other 9 together 8%.", "These are the 8 modes with the largest shares of the heat on this mesh of 2,890 wavevectors, each with its number of equivalent wavevectors, its frequency, speed and lifetime, and their joint share: branch 3 at q = (1/17, 0, 1/5), ×8, 29 cm⁻¹, 4.2 km/s, 17 ps, 3.1%; branch 1 at q = (1/17, 1/17, 1/5), ×8, 18 cm⁻¹, 2.2 km/s, 63 ps, 2.9%; branch 3 at q = (1/17, 0, 0), ×4, 21 cm⁻¹, 4.2 km/s, 27 ps, 2.8%; branch 2 at q = (1/17, 1/17, 0), ×4, 16 cm⁻¹, 2.3 km/s, 100 ps, 2.8%; branch 1 at q = (1/17, 0, 0), ×4, 8 cm⁻¹, 1.7 km/s, 170 ps, 2.8%; branch 1 at q = (1/17, 1/17, 0), ×4, 11 cm⁻¹, 1.7 km/s, 95 ps, 1.3%; branch 2 at q = (0, 0, 1/5), ×2, 9 cm⁻¹, 1.7 km/s, 140 ps, 1.3%; branch 1 at q = (0, 0, 1/5), ×2, 9 cm⁻¹, 1.7 km/s, 140 ps, 1.3%. The modes nearest Γ also stand for the longer waves that the mesh misses, so their shares, and those of the lowest frequencies, depend on the mesh. The four-phonon rates are sampled at random, so the lifetime and share of a mode that is scattered mostly that way can be far off.", "It would be 41% higher without four-phonon scattering, the same with one isotope of each element, and 1% lower by relaxation times, which treat every collision as resisting the flow. The rise without four-phonon scattering is more than those collisions' share suggests, partly since it rests on modes with little other scattering, which are sampled coarsely. Tunnelling between modes gives 11% of it, or 0.20 W/(m K), which is left out of the shares of the heat above. Our own correction for the longest sound waves, which phono3py's mesh samples poorly, gives 8% of the conductivity. In grains of 100 nm, whose walls scatter every phonon, it is 1.48 W/(m K), or 81% as much. That includes 0.20 W/(m K) of tunnelling, which was calculated again with the walls' scattering added to the modes' widths. Of the heat in those grains, tunnelling aside, half is carried below 59 cm⁻¹ and nine tenths below 140, and the lowest three branches carry 66%. With tunnelling, the conductivity within such a grain is 1.42 W/(m K) along a, 1.42 along b and 1.59 along c. Tunnelling isn't calculated again for the mean values without four-phonon scattering and with one isotope of each element, but is held at 0.20 W/(m K).", "By the fitted force constants, the lowest optical mode at Γ is 76 cm⁻¹, moving the atoms mostly perpendicular to c, with 97% of its kinetic energy on Ba; and the lowest mode of the waves that double the cell, at the zone-boundary point q = (0, 0, 1), is 38 cm⁻¹, moving the atoms mostly perpendicular to c, with 93% of its kinetic energy on Ba. Under 40 cm⁻¹ the fit can be off by tens of cm⁻¹, and can hide a weak instability. A mode can be low because its atoms are heavy, so these shares needn't show which atom is held most loosely.", "At 600 K its phonons are strongly damped. Heat then also shifts their frequencies, which is left out, and can change the value by a third or more.", "A separate calculation of its harmonic spectrum, by frozen waves, found no imaginary mode at its own wavevectors.", "The remaining notes are on the crystal's structure and ground state.", "The magnetic order is undecided, since the states that were compared may fill their orbitals differently.", "Without a U, the gap in r²SCAN of a compound with moments on an open d shell can be several times too narrow."]}, "run_times": {"this_property": ["Drawing of randomly displaced supercells: 1 s on 4 vCPUs (AMD EPYC).", "r²SCAN single point, 66 runs (spin-polarised): from 10 s (30 atoms, 8 k-points) to 45 s (50 atoms, 12 k-points) on 16 vCPUs, summing to 23 min.", "PBEsol+U single point, 2 runs (10 atoms, spin-polarised): 9 s (60 k-points) and 22 s (200 k-points) on 4 vCPUs.", "PBEsol+U relaxation (10 atoms, 108 k-points, spin-polarised, 5 steps): 11 s on 16 vCPUs (AMD EPYC).", "PBEsol+U single point with band energies, 2 runs (10 atoms, 200 k-points, spin-polarised): 12 s (bands at 24 k-points) and 15 s (bands at 88 k-points) on 16 vCPUs (AMD EPYC).", "PBEsol+U single point with band energies (10 atoms, 200 k-points, bands at 15 k-points, spin-polarised): 21 s on 4 vCPUs (Intel Xeon).", "PBEsol+U DFPT permittivity and Born charges with their ground state (10 atoms, 120 k-points, further k-points of its own for the field's response, spin-polarised): 96 s on 16 vCPUs (AMD EPYC).", "phono3py and FourPhonon, phonon Boltzmann transport with three-phonon scattering and randomly sampled four-phonon processes, after a fit of force constants to given forces (5 atoms, 2,890 three-phonon q-points): 2.9 min on 16 vCPUs (AMD EPYC).", "Together these used 7.6 vCPU-hours."]}}